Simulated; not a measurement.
{"formula": "La2O2(O2)", "space_group": "Immm", "property": "elastic stiffness", "method": {"name": "r²SCAN, from the stresses under strains of about 1% with the atoms relaxed, at 0 K", "program": "our DFT code", "known_error": "In our tests of r²SCAN on semiconductors and insulators without moments, the bulk modulus was typically 6% from the measured one (167 crystals), and the shear modulus 4%, mostly too high (57)."}, "notes": ["The constants are the independent ones, in Voigt's notation, with x along a and y in the plane of a and b.", "The first three moduli are a polycrystal's, as Hill's means of Reuss's and Voigt's bounds, and they give the sound speeds and the Debye temperature. The hydrostatic bulk modulus is a single crystal's, in the limit of zero pressure. The minimum conductivity is Cahill's estimate of what vibrations alone would carry in the same solid fully disordered, at high temperature, and isn't the crystal's.", "An elastically stable crystal can still have unstable vibrations.", "The remaining notes are on the crystal's structure and ground state.", "The gap in r²SCAN is typically 20 to 30% too narrow, by our tests."], "caution": "Some of these results are doubtful; see the notes after them.", "structure": {"cell": {"a": 3.738, "b": 4.418, "c": 12.002}, "sites": [["La", "4i", 0, 0, 0.3513], ["O", "4g", 0, 0.331, 0], ["O", "4j", 0.5, 0, 0.2301]], "relaxed_in": "r²SCAN", "starting_structure": "a calculated one from the Alexandria database"}, "values": {"bulk_modulus_GPa": 97.9, "shear_modulus_GPa": 28.2, "young_modulus_GPa": 77.1, "poisson_ratio": 0.37, "elastically_stable": true, "elastic_constants_GPa": {"C11": 219, "C12": 55.8, "C13": 80.2, "C22": 125, "C23": 62.3, "C33": 170, "C44": 4.4, "C55": 43.8, "C66": 47.9}, "density_g_per_cm3": 5.73, "hydrostatic_bulk_modulus_GPa": 94.6, "bulk_modulus_bounds_GPa": [94.6, 101], "shear_modulus_bounds_GPa": [16.1, 40.3], "universal_anisotropy_index": 7.6, "bulk_over_shear_modulus": 3.48, "young_moduli_along_x_y_z_GPa": [175, 98.6, 124], "linear_compressibilities_along_x_y_z_per_TPa": [2.09, 5.64, 2.84], "longitudinal_sound_speed_km_per_s": 4.86, "transverse_sound_speed_km_per_s": 2.22, "mean_sound_speed_km_per_s": 2.5, "debye_temperature_K": 292, "minimum_lattice_thermal_conductivity_W_per_m_K": 0.8}, "ground_state": {"method": "r²SCAN", "program": "our DFT code", "energy_above_hull_meV_per_atom": 78, "magnetic_order": "none"}, "repeats": [{"of": "small strains", "report": ["VASP relaxed and strained the crystal again, in r²SCAN.", "Elastic constants in GPa (atoms relaxed under strains of about 1%, x along a and y in the plane of a and b): C₁₁ = 214, C₁₂ = 53.4, C₁₃ = 76.3, C₂₂ = 125, C₂₃ = 61.2, C₃₃ = 168, C₄₄ = 4.6, C₅₅ = 43.3, C₆₆ = 48.3.", "A polycrystal, by Hill's mean: bulk modulus 95.9 GPa, shear modulus 28.5 GPa, Young's modulus 77.8 GPa, Poisson's ratio 0.36. The crystal is so anisotropic that the mean is only a rough guide, since Reuss's and Voigt's bounds put the shear modulus between 16.6 and 40.3 GPa."], "run_times": {"this_calculation": ["The learned potential PET-OMat, finite-difference Hessian to precondition DFT's relaxation, 7 runs (6 atoms): 10 to 14 s each on 4 vCPUs (AMD EPYC), summing to 86 s."]}}], "notes_on_the_results": {"notes": ["The crystal is so anisotropic that its polycrystal's shear modulus, and what follows from that, is only a rough guide.", "The remaining notes are on the crystal's structure and ground state.", "The crystal lies 78 meV per atom above another structure of this formula, one built by analogy with a form of NdO₂, in space group C2/m."]}, "run_times": {"this_property": ["Our DFT code, r²SCAN relaxation in a fixed cell for the elastic constants, 7 runs (6 atoms, 200 k-points): from 6 s (1 step) to 16 s (5 steps) on 4 vCPUs (AMD EPYC), summing to 92 s."]}}